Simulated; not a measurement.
{"material": "amorphous SiO₂/largely crystalline HfO₂ with an oxide layer of Pm, at 10.9×10¹⁴ cations/cm²", "family": "thinner and thicker dipole layers between amorphous silica and largely crystalline hafnia", "design": {"dopant": "Pm", "codopant": null, "share": 50, "cations": 12}, "added_cations_1e14_per_cm2": {"Pm": 10.88}, "method": "Learned potentials made this structure. NEP89 quenched the two films, and PET-MAD relaxed them, and then, with every mass set to 25 u, melted the middle of the stack at 5000 K, held it at 3200 K for 4.5 ps, cooled it to 1400 K in 9 ps and then to 100 K, and relaxed it. r²SCAN in our DFT code at 500 eV (PAW, Γ point, dipole correction) then relaxed it for up to 12 steps, towards 0.12 eV/Å. Atoms tagged 0 stayed where the potentials put them, and those tagged 2 moved as one body. The undoped stacks' and crystalline oxides' values were calculated beforehand in our DFT code, with the same PAW files. A threshold shift is the vacuum step of a blank, which is the same stack with a layer of HfO₂, less this stack's. The learned potential is poor for open 4f shells, so it melted La in place of Pm, and only the DFT relaxation tells the two apart. There Pm is trivalent, with its 4f electrons held in the core, so their levels are left out of the gap. The blank's layer has as many cations as this one. What HSE06 adds to the blank is taken from a blank with eight. No cell was tested for whether bonds still join the silica to the hafnia.", "check_against_measurements": "At this dose the method failed its check. With La, Al and Y, mean shifts from the blank were 0.37 V off, where predicting no shift gives 0.29, though the three came out in the measured order. From the stack with no layer, which wasn't the check's zero, they were 0.20 V off. The measured values were interpolated or scaled from other doses, and the other elements and quantities are unchecked at this one. No measured shift was compared for Pm.", "limits": "There is no silicon channel, gate metal or fixed charge, and the layer was put at the interface by hand. The potentials have no explicit long-range electrostatics. PET-MAD's energies favour large dipoles more than r²SCAN's do, so it probably exaggerates differences between layers. The slab's free faces can set its gap. The melt's height is fixed by an assumed volume for each oxide, which the added thickness mostly repeats.", "note": "This is one small glass. Its step scatters from glass to glass by 0.6 to 1.2 V, depending on the layer, so only the mean of many is a prediction. A state's shares are as our DFT code divides it among the atoms, and another division would give other shares.", "caution": "Some of these results are doubtful; see the notes after them.", "zero_of_the_shifts": "The blank only adds HfO₂ to HfO₂, which should shift nothing, yet its vacuum step lies 0.41 ± 0.05 V from that of the stack with no layer, for an unknown cause. So the zero of these shifts is unsure by about that much, and those from the blank were mostly more negative than the measured ones.", "threshold_shift_of_all_cells_V": {"mean": -0.833, "standard_error": 0.078, "cells": 128, "mean_from_the_stack_with_no_layer": -0.423}, "r2SCAN": {"vacuum_step_hafnia_less_silica_eV": -0.639, "slab_gap_eV": 3.796, "highest_filled_state_shares": {"Si": 0.0, "O": 0.94, "Hf": 0.03, "Pm": 0.03}, "lowest_empty_state_shares": {"Si": 0.0, "O": 0.44, "Hf": 0.53, "Pm": 0.02}, "threshold_shift_V": -0.814, "largest_force_left_eV_per_angstrom": 0.604, "dopants": {"Pm": {"effective_coordination_number": 5.22, "oxygen_bond_angstrom": 2.365, "share_of_its_oxygens_on_Si": 0.32, "share_of_its_oxygens_on_Hf": 0.6}}, "Si_O_Si_bridges": 43, "oxygens_on_one_Si": 10, "O_O_bonds": 0}, "structure_from_the_learned_potentials": {"cell_angstrom": [10.5, 10.5, 31.0], "elements": "Si O Si O O O O O O Si O O Si O O O Si O O O Si O O O Si O O O O O Si O Si Si Si Si Si Si O O O O O Si Si O O O Si O O Si O Si Si O O Si O Si O O O O Si O O O O O Si O O O O Hf O O O O Hf O O Hf O Hf Hf O O O O O Hf O Hf O Hf O Hf Hf Hf O Hf O Hf O Hf O Hf O O Hf O O Hf O Hf O O O O O O Hf Hf Hf Hf O O O O Hf O O O O O O O O O Hf O O O O O O Pm Pm Pm O Pm Pm Pm O O O O Pm O Pm O Pm O O Pm O O O O O Pm Pm", "tags": "110101100111101110000000111110101111000111001001001010011001101110010001122221121222121211112112111212122211222112112211121112211222222211112212111111111111111111111111111111", "positions_angstrom": [[4.502, 5.503, 15.772], [6.092, 0.316, 14.618], [9.562, 9.841, 6.668], [0.734, 7.869, 17.298], [8.583, 8.67, 6.06], [9.425, 3.118, 14.68], [1.874, 1.191, 12.064], [3.155, 3.699, 8.223], [9.185, 4.072, 5.963], [1.931, 6.337, 10.766], [1.717, 10.263, 9.995], [0.468, 5.737, 10.526], [7.576, 8.072, 9.906], [2.905, 9.26, 7.956], [4.121, 9.067, 10.418], [5.732, 3.098, 10.239], [2.72, 9.078, 9.561], [1.441, 1.63, 7.659], [7.373, 2.01, 6.142], [2.531, 6.176, 7.673], [7.741, 3.559, 6.594], [5.068, 5.57, 7.953], [2.299, 7.861, 5.732], [6.284, 1.317, 8.414], [0.986, 10.444, 11.422], [1.505, 2.834, 9.992], [7.765, 9.649, 10.288], [3.591, 3.206, 11.769], [5.884, 9.3, 12.485], [8.574, 0.166, 7.685], [5.104, 8.314, 11.483], [7.752, 3.458, 8.25], [3.142, 6.913, 13.505], [6.912, 2.528, 9.301], [5.202, 2.818, 11.794], [6.202, 0.281, 13.017], [7.122, 0.737, 7.158], [2.515, 6.272, 6.055], [0.587, 4.054, 7.678], [9.97, 0.505, 11.178], [1.061, 9.293, 12.498], [3.208, 5.546, 10.077], [2.121, 0.061, 5.754], [1.067, 1.28, 6.09], [9.49, 6.013, 11.206], [4.037, 5.784, 5.578], [10.129, 0.573, 5.755], [1.947, 7.754, 10.015], [3.575, 5.255, 8.507], [0.416, 9.106, 7.18], [8.226, 7.17, 15.527], [7.108, 8.424, 6.759], [5.748, 4.561, 15.401], [5.492, 5.781, 6.392], [1.964, 9.177, 6.629], [6.232, 7.527, 10.636], [4.368, 7.346, 12.543], [1.657, 3.068, 8.395], [7.347, 8.009, 8.318], [2.027, 2.759, 11.535], [8.887, 7.328, 10.424], [6.373, 9.893, 6.599], [8.595, 4.724, 10.889], [0.946, 3.514, 12.454], [8.38, 0.41, 11.01], [0.985, 2.749, 5.38], [1.237, 5.369, 5.507], [8.024, 1.84, 10.305], [6.233, 7.219, 6.126], [6.572, 4.59, 6.066], [0.334, 4.105, 6.078], [2.544, 8.004, 14.54], [8.903, 7.307, 19.115], [2.383, 8.315, 23.799], [0.62, 3.382, 25.614], [4.132, 7.202, 24.086], [5.877, 5.795, 23.6], [3.486, 5.585, 14.434], [4.191, 2.196, 22.068], [7.636, 0.575, 25.551], [7.281, 2.577, 18.81], [4.128, 3.386, 25.612], [0.626, 0.573, 25.557], [4.125, 1.951, 24.087], [4.229, 2.005, 18.019], [0.632, 7.199, 24.092], [9.606, 7.09, 21.043], [7.623, 3.385, 25.61], [3.36, 8.901, 19.642], [0.944, 4.317, 21.485], [0.86, 7.378, 22.064], [6.236, 7.34, 18.681], [9.374, 4.534, 25.187], [2.29, 3.379, 19.216], [4.904, 7.507, 20.263], [2.37, 0.538, 23.602], [9.508, 3.383, 21.43], [0.224, 5.558, 15.74], [7.434, 5.817, 19.172], [2.374, 4.534, 25.187], [2.225, 5.945, 21.239], [5.875, 3.066, 23.792], [4.787, 0.222, 19.352], [4.124, 5.826, 25.553], [0.622, 1.948, 24.085], [4.138, 8.634, 25.614], [10.041, 8.964, 18.416], [0.6, 1.865, 21.898], [5.877, 4.536, 25.181], [7.631, 8.634, 25.612], [5.882, 8.318, 23.791], [4.232, 4.234, 18.893], [9.095, 2.599, 19.686], [9.375, 5.794, 23.606], [2.09, 1.492, 17.976], [5.559, 2.955, 20.01], [9.385, 9.787, 25.183], [9.385, 8.316, 23.799], [7.561, 2.747, 21.98], [5.035, 9.764, 17.703], [7.842, 7.719, 21.845], [0.636, 8.631, 25.619], [10.002, 9.169, 20.557], [5.64, 3.812, 21.768], [2.378, 2.716, 21.207], [7.627, 1.95, 24.081], [5.884, 9.784, 25.182], [5.564, 9.389, 20.778], [2.778, 0.949, 20.075], [5.879, 0.542, 23.6], [7.623, 5.827, 25.559], [7.631, 7.201, 24.086], [4.128, 0.575, 25.556], [2.373, 3.062, 23.802], [9.38, 0.541, 23.596], [2.368, 5.79, 23.604], [3.787, 7.197, 21.918], [3.605, 4.7, 16.916], [3.654, 4.407, 21.19], [5.986, 5.573, 20.683], [0.626, 5.823, 25.564], [2.383, 9.784, 25.188], [0.922, 2.685, 16.876], [9.374, 3.069, 23.794], [7.409, 2.173, 16.913], [6.793, 0.74, 19.487], [0.119, 10.149, 15.012], [2.666, 0.054, 16.686], [5.099, 2.213, 15.773], [1.443, 3.869, 14.699], [6.717, 8.617, 16.51], [8.724, 4.78, 17.916], [1.792, 9.656, 21.382], [8.12, 4.868, 15.674], [7.637, 10.0, 21.428], [4.831, 7.03, 16.182], [6.308, 3.398, 12.8], [5.151, 1.207, 12.184], [8.617, 9.698, 17.319], [0.518, 5.159, 17.991], [0.533, 0.244, 18.379], [2.254, 10.492, 14.306], [3.537, 6.166, 19.339], [3.044, 8.305, 17.306], [2.064, 6.379, 12.405], [7.758, 0.62, 12.521], [10.337, 7.684, 14.574], [9.565, 6.21, 12.821], [0.873, 6.489, 19.833], [8.802, 5.183, 20.751], [3.075, 2.186, 14.775], [6.211, 4.426, 18.197], [8.77, 3.223, 12.432], [9.556, 1.206, 16.252]]}, "structure_after_r2SCAN": {"cell_angstrom": [10.5, 10.5, 31.0], "elements": "Si O Si O O O O O O Si O O Si O O O Si O O O Si O O O Si O O O O O Si O Si Si Si Si Si Si O O O O O Si Si O O O Si O O Si O Si Si O O Si O Si O O O O Si O O O O O Si O O O O Hf O O O O Hf O O Hf O Hf Hf O O O O O Hf O Hf O Hf O Hf Hf Hf O Hf O Hf O Hf O Hf O O Hf O O Hf O Hf O O O O O O Hf Hf Hf Hf O O O O Hf O O O O O O O O O Hf O O O O O O Pm Pm Pm O Pm Pm Pm O O O O Pm O Pm O Pm O O Pm O O O O O Pm Pm", "tags": "110101100111101110000000111110101111000111001001001010011001101110010001122221121222121211112112111212122211222112112211121112211222222211112212111111111111111111111111111111", "positions_angstrom": [[4.922, 6.178, 15.393], [6.038, 0.682, 14.478], [9.562, 9.841, 6.668], [0.978, 8.916, 16.563], [8.583, 8.67, 6.06], [9.722, 3.794, 14.441], [2.053, 1.26, 11.956], [3.155, 3.699, 8.223], [9.185, 4.072, 5.963], [1.979, 6.419, 10.807], [1.654, 10.291, 9.96], [0.504, 5.833, 10.614], [7.648, 8.068, 9.891], [2.905, 9.26, 7.956], [4.207, 9.4, 10.276], [5.85, 3.262, 10.23], [2.759, 9.191, 9.556], [1.441, 1.63, 7.659], [7.373, 2.01, 6.142], [2.531, 6.176, 7.673], [7.741, 3.559, 6.594], [5.068, 5.57, 7.953], [2.299, 7.861, 5.732], [6.284, 1.317, 8.414], [1.037, 10.558, 11.422], [1.476, 2.869, 9.978], [8.054, 9.606, 10.301], [3.668, 3.31, 11.661], [5.929, 9.458, 12.452], [8.574, 0.166, 7.685], [5.146, 8.6, 11.341], [7.752, 3.458, 8.25], [3.201, 7.327, 13.353], [6.935, 2.531, 9.299], [5.255, 2.902, 11.727], [6.236, 0.473, 12.912], [7.122, 0.737, 7.158], [2.515, 6.272, 6.055], [0.587, 4.054, 7.678], [10.055, 0.759, 11.218], [1.008, 9.418, 12.494], [3.178, 5.542, 10.075], [2.121, 0.061, 5.754], [1.067, 1.28, 6.09], [9.564, 6.084, 11.4], [4.037, 5.784, 5.578], [10.129, 0.573, 5.755], [2.115, 7.83, 10.073], [3.575, 5.255, 8.507], [0.416, 9.106, 7.18], [8.493, 7.994, 15.204], [7.108, 8.424, 6.759], [6.224, 5.379, 14.901], [5.492, 5.781, 6.392], [1.964, 9.177, 6.629], [6.241, 7.715, 10.58], [4.26, 7.622, 12.201], [1.657, 3.068, 8.395], [7.347, 8.009, 8.318], [2.152, 2.82, 11.452], [8.824, 7.124, 10.364], [6.373, 9.893, 6.599], [8.78, 4.683, 11.458], [1.154, 3.607, 12.422], [8.471, 0.463, 10.988], [0.985, 2.749, 5.38], [1.237, 5.369, 5.507], [8.06, 1.842, 10.251], [6.233, 7.219, 6.126], [6.572, 4.59, 6.066], [0.334, 4.105, 6.078], [2.739, 8.509, 14.328], [9.358, 8.023, 18.465], [2.763, 9.075, 23.161], [1.0, 4.141, 24.976], [4.512, 7.961, 23.447], [6.257, 6.554, 22.962], [3.753, 6.053, 14.2], [4.554, 2.949, 21.449], [8.016, 1.334, 24.913], [7.545, 3.317, 18.247], [4.508, 4.145, 24.974], [1.006, 1.332, 24.918], [4.505, 2.71, 23.449], [4.707, 2.47, 17.448], [1.012, 7.958, 23.454], [9.987, 7.885, 20.376], [8.004, 4.144, 24.972], [3.477, 9.536, 19.39], [1.314, 5.1, 20.769], [1.237, 8.166, 21.408], [6.729, 8.107, 18.184], [9.754, 5.294, 24.549], [2.774, 4.107, 18.615], [5.318, 8.344, 19.715], [2.75, 1.298, 22.964], [9.893, 4.119, 20.778], [0.653, 6.254, 15.452], [7.831, 6.533, 18.539], [2.754, 5.293, 24.549], [2.622, 6.781, 20.588], [6.256, 3.826, 23.154], [5.097, 0.988, 18.904], [4.504, 6.585, 24.915], [1.002, 2.708, 23.447], [4.518, 9.393, 24.976], [10.324, 9.836, 17.836], [0.957, 2.627, 21.258], [6.257, 5.295, 24.543], [8.011, 9.394, 24.974], [6.262, 9.078, 23.152], [4.638, 5.088, 18.438], [9.464, 3.413, 18.986], [9.755, 6.554, 22.968], [2.584, 2.244, 17.265], [5.866, 3.661, 19.464], [9.765, 10.546, 24.545], [9.765, 9.076, 23.16], [7.954, 3.53, 21.339], [5.252, 10.116, 17.572], [8.203, 8.447, 21.199], [1.016, 9.391, 24.981], [10.282, 9.985, 19.982], [6.006, 4.582, 21.179], [2.755, 3.487, 20.578], [8.007, 2.71, 23.443], [6.264, 10.543, 24.544], [5.875, 10.168, 20.365], [3.103, 1.698, 19.48], [6.259, 1.301, 22.962], [8.003, 6.586, 24.921], [8.012, 7.961, 23.448], [4.508, 1.334, 24.917], [2.753, 3.822, 23.164], [9.76, 1.301, 22.957], [2.748, 6.55, 22.966], [4.301, 7.826, 21.355], [4.124, 5.229, 16.47], [4.011, 5.194, 20.621], [6.359, 6.268, 20.047], [1.006, 6.583, 24.926], [2.763, 10.543, 24.549], [1.168, 3.56, 16.542], [9.754, 3.828, 23.156], [7.58, 2.756, 16.401], [7.147, 1.474, 19.039], [0.347, 11.402, 14.522], [2.977, 0.44, 16.441], [5.528, 3.03, 15.248], [1.724, 4.483, 14.487], [6.938, 9.356, 16.159], [8.935, 5.462, 17.182], [1.996, 10.533, 20.77], [8.511, 5.746, 14.888], [7.955, 10.737, 20.867], [5.086, 7.718, 15.822], [6.101, 3.391, 12.974], [5.245, 1.264, 11.89], [8.841, 10.537, 16.83], [0.607, 5.63, 17.642], [0.819, 1.136, 17.787], [2.467, 11.02, 14.277], [3.99, 7.006, 18.739], [3.26, 8.788, 17.071], [2.07, 6.546, 12.455], [7.84, 0.703, 12.491], [10.642, 8.344, 14.454], [9.682, 6.698, 12.899], [1.336, 7.26, 19.11], [9.259, 5.931, 20.051], [3.18, 2.674, 15.016], [6.547, 5.126, 17.677], [9.438, 2.903, 12.472], [9.862, 2.09, 16.123]]}, "notes_on_the_results": {"known_limit": "Where our DFT code holds a lanthanide's 4f shell in the core, it uses pslibrary's PAW files with an added f projector. That projector was set by agreement with VASP, so a repeat in VASP isn't wholly independent. "}, "run_times": ["melt and quench of 2 cells with the learned potential PET-MAD, 64 runs (174 atoms): 4,081 to 6,000 s each on 4 vCPUs (AMD EPYC).", "r²SCAN relaxation in our DFT code, 128 runs (174 atoms): 169 to 997 s each on 16 vCPUs (AMD EPYC, Intel Xeon).", "HSE06 single point in our DFT code, 4 runs (174 atoms): 548 to 1,548 s each on 16 vCPUs (AMD EPYC, Intel Xeon)."]}